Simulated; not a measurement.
{"material": "amorphous Sc₀.₉Lu₀.₁O₁.₅ on GaN", "family": "amorphous insulators on GaN and silicon carbide", "design": {"channel": "GaN", "host": "Sc", "guest": "Lu", "share": 0.1, "nitrogen": 0}, "what": "band alignment of amorphous Sc₀.₉Lu₀.₁O₁.₅ on GaN(0001)", "method": "The line-up is the mean of 9 stacks in r²SCAN, and the insulator's edges are the median of 6 vibrating cells in dielectric-dependent PBE0. All were quenched with the learned potential PET-MAD. The channel's edges are HSE06's, with spin–orbit coupling. The code is our DFT code, but for the channel's lattice and spin–orbit shift and the permittivity, which are VASP's. The interfaces are abrupt, with no interlayer. A stack has a gap if r²SCAN gives it over 0.3 eV at its one k-point. The others are averaged in, and the barriers are unsound if they are the majority. VASP is version 6.6.1, in our patched build r9 for the channel, and our patched build r10 for the permittivity. Stacks and cells of the glass are tested by their structures, with limits of our own, and those that fail are left out of the means. A stack fails if no chain of bonds leads through its insulator, if it holds a molecule of N₂, or if it partly crystallised. A cell of the glass fails for either of the last two reasons, and also counts as partly crystallised if neighbouring cations' bond-order vectors q₆ overlap by over 0.5 on average. One with a bond between two anions is also run in r²SCAN on 2×2×2 k-points, and fails unless it has a gap of at least 0.5 eV there. Any that fail several tests are counted under only one. The method's own check against measurements was made without these tests. PET-MAD gives forces in two ways, as the gradient of its energy and by a quicker direct prediction, which needn't agree with it. The glass alone was quenched with the gradient. The stacks, and the glasses in the method's own check against measurements, were quenched with the direct forces. On average, the middles of the stacks' films are 83% as dense as the glass. The optical permittivity is from r²SCAN in VASP.", "check_against_measurements": {"summary": "Barriers for holes were compared with 18 photoemission values from three groups, mostly of simple oxides on GaN. A change of insulator within one group's values was 0.63 eV off, against 1.03 eV for predicting no change, but among the metal oxides alone it was hardly better than predicting no change. Barriers for electrons failed the same check (1.6 eV off, no better than no change), and oxynitrides, the interface's own dipole and the other properties are unchecked.", "properties": {"barrier for holes": {"bar": "missed, with an error in a change of 0.63 eV, where 0.5 was allowed and predicting no change gives 1.03", "least_change_taken_as_resolved": "0.65 eV"}}, "failed": {"barrier for electrons": "an error in a change of 1.63 eV, against a bar of 0.50 and 1.60 for predicting no change"}}, "known_limit": "Against 12 measured cases on GaN and SiC, ten of this method's conduction edges were within about 0.8 eV, as often high as low. MgO's was about 3 eV too low, and that of an oxide of Al and Ti 1.5 eV too high. So a change in the barrier for electrons between insulators was no better than predicting none.", "caveats": ["By our own rule, a cell is partly crystallised if its cations' strongest Bragg peak is over half a perfect crystal's. Glassy ones have 0.15 to 0.4 of it, and some lie between.", "The hybrid's gaps of these glasses can miss those of real films by about 2 eV either way. Silica's is 9.9 eV against a measured 8.9 (Afanas'ev and Stesmans, 2000), and MgO's barriers on GaN are 2.3 eV for holes and 0.1 for electrons, against a measured 1.2 and 2.8 (Supardan and colleagues, 2019)."], "percent_of_stacks_with_a_gap": 100.0, "channel_gap_ev": 3.154, "values": {"electron_barrier_ev": 1.855, "hole_barrier_ev": 0.845, "insulator_gap_ev": 5.854, "density_g_cm3": 4.33, "optical_permittivity": 4.154}, "standard_errors_of_sampling": {"electron_barrier_ev": 0.107, "hole_barrier_ev": 0.106, "insulator_gap_ev": 0.071, "density_g_cm3": 0.029, "optical_permittivity": 0.021}, "tests_of_the_structures": {"stacks": {"calculated": 10, "passed": 9, "partly_crystallised": 1}, "cells_of_the_glass": {"calculated": 6, "passed": 6}}, "definitions": "The barrier for holes is the channel's valence edge less the insulator's, and that for electrons is the insulator's conduction edge less the channel's. By our own rule, the glass's valence edge passes over one filled level for every 20 anions, which in oxides usually puts it 0.2 to 0.7 eV under the highest, and with nitrogen can put it further. Its conduction edge passes over up to as many empty levels that are spread over fewer than ten atoms.", "run_times": ["r²SCAN and HSE06 on the channel's crystal in our DFT code (4 atoms): 11 s on 16 vCPUs (Intel Xeon).", "melt and quench of the insulator on the channel with PET-MAD, 10 runs (287 atoms): 831 to 2,193 s each on 16 vCPUs (AMD EPYC, Intel Xeon).", "r²SCAN relaxation of the stack in our DFT code, 10 runs (377 atoms): 356 to 1,057 s each on 16 vCPUs (AMD EPYC, Intel Xeon).", "melt, quench and vibrations of the glass with PET-MAD, on its energy's gradient, 6 runs (105 atoms): 2,833 to 3,141 s each on 4 vCPUs (AMD EPYC).", "r²SCAN relaxation of the glass in our DFT code, 6 runs (105 atoms): 116 to 1,113 s each on 16 vCPUs (AMD EPYC, Intel Xeon).", "levels of the glass in our DFT code, once with HSE06 and twice with dielectric-dependent PBE0, 6 runs (105 atoms): 228 to 482 s each on 16 vCPUs (AMD EPYC, Intel Xeon)."]}